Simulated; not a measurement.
{"formula": "Nb4CoAs", "space_group": "P4/mcc", "property": "optical response and colour of a metal", "method": {"name": "r²SCAN", "program": "dft", "known_error": "In our tests on 21 metals, its reflectance near 633 nm missed the measured one by 4 percentage points in the median, but by 19 to 28 in copper, TiN and AuAl₂, and in an earlier test by 38 in VN."}, "notes": ["The spectrum is that of independent particles, without local fields or spin–orbit coupling. The free electrons' damping isn't calculated, but taken as 0.1 eV. The transitions between bands are smeared by 0.1 eV, and their lifetimes, which would smooth peaks and dips, are left out.", "A reflectance is a flat surface's at normal incidence, and the colour is that of its mirror reflection in daylight. They and ε are means over polarisations. The film is free-standing and has that mean ε, and the sunlight is AM1.5G. The sphere is far smaller than the wavelength, and a value for a range is a mean over photon energy.", "The lowest plasmon is taken as the first energy at which ε₁ rises through zero with an ε₂ under 2, or under 5 if that zero is sharp. The strongest peak of energy loss can lie far higher. Over 8 eV ε₁ often grazes zero, so the plasmon can be many eV wide, and another zero could have counted. Its energy hasn't been tested against measurement.", "The remaining notes are on the crystal's structure and ground state.", "r²SCAN puts the magnetic metals Cr, Fe and Co too low in energy beside many of their compounds, so one that has been made can seem unstable, most of all where that element is among its competing phases."], "structure": {"cell": {"a": 6.208, "c": 5.079}, "sites": [["Nb", "8m", 0.1478, 0.329, 0], ["Co", "2a", 0, 0, 0.25], ["As", "2c", 0.5, 0.5, 0.25]], "relaxed_in": "r²SCAN", "starting_structure": "a calculated one from the Alexandria database"}, "values": {"unscreened_plasma_energy_of_free_electrons_eV": 1.99, "least_unscreened_plasma_energy_over_polarisations_eV": 1.9, "polarisation_of_plasmon_and_onset": "along c", "lowest_plasmon_eV": 19.67, "interband_onset_eV": null, "reflectance_percent": {"450 nm": 56, "550 nm": 58, "633 nm": 59, "650 nm": 60}, "permittivity_at_633_nm": {"ε1": 5.5, "ε2": 32}, "interband_ε2": {"0.5 eV": 82, "0.75 eV": 50, "1 eV": 45, "1.25 eV": 40, "1.5 eV": 38, "2 eV": 32, "3 eV": 22, "5 eV": 12}, "colour_CIELAB": {"L*": 81, "a*": 0, "b*": 2, "C*": 2}, "sunlight_absorbed_by_an_opaque_piece_percent": 40, "daylight_through_a_10_nm_film_percent": 14, "width_of_hyperbolic_range_eV": 0.0, "absorption_of_a_small_sphere_in_water_um2_per_um3": {"400 to 700 nm": 9.6, "700 to 1350 nm": 3.1}, "mean_interband_ε2_from_800_to_2500_nm": 48}, "ground_state": {"method": "r²SCAN", "program": "dft", "energy_above_hull_meV_per_atom": 74, "magnetic_order": "none"}, "notes_on_the_results": {"notes": ["The free electrons' plasma energy is 1.99 eV (1.9 across c and 2.2 along c). The plasmon is given for light polarised along c, where the crystal conducts best. That polarisation's ε₁ first rises through zero at 0.29 eV, but with an ε₂ of 150 that is too damped to count as a plasmon. The lowest zero that is sharp, or has little loss, is the plasmon at 19.67 eV.", "For light polarised along c, the ε₂ of the transitions between bands is already over 1 at 0.3 eV, the lowest energy that is looked at, so no onset is given. A clear window, in which it stays under 1 just above the plasmon, is looked for only where the plasmon lies under 5 eV.", "The absorption of a small sphere of it in water has no strong, clear peak between 0.5 and 5 eV, but rises to 44 μm² per μm³ by 5 eV. The sphere's plasmon needs ε₁ near −3.5 and a small ε₂.", "From 2.20 eV to 2.88 eV, ε₁ is negative for one polarisation and positive for another, and that is the widest of several such stretches. But to count as hyperbolic it has to be larger in size than ε₂ in both, and no such range is 0.05 eV wide. Within that stretch it comes nearest at 2.46 eV, where ε is 3.8 + 25i across c and −5.0 + 34i along c."]}, "run_times": {"this_property": ["r²SCAN single point with independent-particle optics (12 atoms, 300 k-points, 150-point k-mesh for the optics, 195 bands, k·p interpolation between the k-points): 96 s on 4 vCPUs (AMD EPYC)."]}}